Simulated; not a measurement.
{"formula": "PbOsO3", "space_group": "Fd-3m", "property": "dilute substitutional solute", "of": {"solute": "Ti"}, "method": {"name": "r²SCAN supercell, relaxed in a fixed cell and corrected for its strain", "program": "dft", "known_error": "In pure non-magnetic metals, plain r²SCAN missed 22 measured heats of solution by 0.13 eV on average and up to 0.5, 32 changes of volume by 0.6 Å³ and up to 3.8, with transition metals' the worst, and 18 bindings with a vacancy by 0.07 eV and up to 0.2, and all three heats at saturation were 0.3 to 0.7 eV too high; no compound was checked; no magnet was checked in this functional."}, "notes": ["One atom of Ti took the place of one of Os or Pb or O in an antiferromagnetic supercell of 80 atoms that repeats every 10.3 Å, and the atoms were relaxed in the fixed cell. Each of five unlike sites was calculated.", "The values leave out spin–orbit coupling.", "The remaining notes are on the crystal's structure and ground state.", "Without a U, r²SCAN can turn an insulating oxide or halide with moments into a metal.", "The magnetic orders were compared without spin–orbit coupling, which is strong on Os, and can change which is lowest.", "r²SCAN can give a metal moments that are too large, or that the real one lacks, and can choose the wrong order."], "caution": "The crystal's structure or ground state is in some doubt; see the notes after the results.", "structure": {"origin_choice": 2, "cell": {"a": 10.342}, "sites": [["Pb", "16c", 0, 0, 0], ["Os", "16d", 0.5, 0.5, 0.5], ["O", "48f", 0.4308, 0.125, 0.125]], "relaxed_in": "r²SCAN", "starting_structure": "a calculated one from the Materials Project"}, "values": {"replaces": "Os", "heat_of_solution_from_its_element_eV": -6.76, "chemical_potential_of_the_replaced_atom_for_that_heat_from_its_element_eV": 0.0, "heat_of_solution_at_saturation_eV": -0.03, "change_of_volume_Å3_per_solute_atom": 1.0}, "ground_state": {"method": "r²SCAN", "program": "dft", "energy_above_hull_meV_per_atom": 71, "magnetic_order": "antiferromagnetic"}, "notes_on_the_results": {"notes": ["Its heat of solution on Os is −6.76 eV, counted from ω-Ti (space group P6/mmm, lower in r²SCAN than its usual form), so dissolving it gives off heat. By these energies the host lies above a mixture of other phases, and so can't grow in equilibrium. The conditions that those would set stand in for its growth, with a chemical potential, counted from the element at 0 K, of 0.00 eV for Os. The heat would be −1.66 eV on Pb, 1.08 eV on O, 1.14 eV on O and 1.20 eV on O. At saturation the heat on Os is −0.03 eV, with chemical potentials, counted from the elements at 0 K, of −6.72 eV for Ti and 0.00 eV for Os, in equilibrium with elemental Os, solid Pb₁₄Os₁₀O₃₉ (structure by analogy), solid Pb₃Os₃O₁₀ (structure by analogy) and solid PbTiO₃ from the Materials Project. That heat depends on how stable solid Pb₁₄Os₁₀O₃₉ and solid Pb₃Os₃O₁₀ really are, for which only a predicted structure was used. With little or no cost even then, it may dissolve far beyond the dilute limit, or form a compound that isn't listed. The host lies 71 meV per atom above its competing phases of other formulas, and is taken as level with them for the chemical potentials, which is a convention: setting them by the host and some of those phases could move a heat by many times that much.", "With the Ti on Os, relaxing moves the nearest atoms: 6 O by 0.01 Å outwards. The Ti ends 0.02 Å off the site, and as nearest neighbours has 6 O at 1.93 to 2.01 Å. By the cell's stress and the host's bulk modulus, each atom of Ti would swell the crystal by 1.0 Å³, or 7% of a mean atom's volume. The Ti itself has next to no moment. The cell has a net moment of 1.60 μB.", "On Pb the Ti would change the volume by −7.3 Å³, has a moment of 0.84 μB, and has 6 O at 2.04 to 3.04 Å. On O it would change the volume by +6.0 Å³, ends 1.60 Å off the site, has next to no moment, and has 4 O at 2.03 to 2.25 Å and 2 Os at 2.40 Å. On O it would change the volume by +5.7 Å³, ends 1.61 Å off the site, has a moment of 0.12 μB, and has 4 O at 2.02 to 2.25 Å and 2 Os at 2.40 Å. On O it would change the volume by +6.5 Å³, ends 2.63 Å off the site, has a moment of 0.11 μB, and has 3 O at 1.91 to 2.01 Å.", "No site between the atoms was calculated. Each cell was relaxed again after the Ti had been pushed 0.3 Å off its place, so that no symmetry could hold it. That lowered the cell's energy by 3.62 eV for the lone Ti on O, 3.65 eV for the lone Ti on O and 3.43 eV for the lone Ti on O, and the results above are for those forms. A lower form may still have been missed. Zero-point motion and the entropy of vibrations are left out.", "The remaining notes are on the crystal's structure and ground state.", "In its magnetic order, a distortion shifts atoms by up to 0.06 Å, which is averaged out in the structure that is given."]}, "run_times": {"this_property": ["Choice of a supercell: 3 s on 16 vCPUs (Intel Xeon).", "r²SCAN single point, 27 runs (spin-polarised): from 40 s (40 atoms, 256 k-points) to 19 min (80 atoms, 128 k-points) on 16 vCPUs, summing to 2.7 h.", "r²SCAN relaxation in a fixed cell, 18 runs (80 atoms, 3×3×3 k-mesh, spin-polarised): from 3.6 min (7 steps) to 36 min (32 steps) on 16 vCPUs, summing to 2.9 h.", "Together these used 90 vCPU-hours.", "Its runs, timed or not, include those on the perfect crystal, but not any shared ones behind its elements' energies and its competing phases."]}}